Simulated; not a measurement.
{"formula": "Mg2Ag2Bi", "space_group": "P4/mbm", "property": "relaxed structure and formation energy", "method": {"name": "r²SCAN", "program": "our DFT code", "known_error": "On compounds other than oxides and halides in our tests, it missed measured formation enthalpies by 0.06 eV per atom and volumes by 1.6% on average. Its competing phases and elements may have used any of our builds. Put on one zero, their energies agreed within 0.13 meV per atom in nine of ten, but about one magnetic run in fifty ended in another state."}, "notes": ["A learned potential took the relaxation's first steps, and DFT finished it. No distortion of lower symmetry was looked for, except any that an order of spins or orbitals brings, so the crystal may be unstable against one.", "The values with spin–orbit coupling rest on a further run, with no atom moved. All the others leave it out. In our tests on six compounds, our DFT code and VASP differed by 0.01 eV per atom on average in the coupling's effect on the formation energy.", "The hull is built from a list of measured and predicted phases of these elements, in the same method. Most of those were relaxed by a learned potential and then loosely by DFT, which in a few left the potential's cell as it was.", "In our tests the cohesive energies of 22 transition metals missed by 0.4 eV per atom on average, and a compound carries its elements' errors in proportion.", "Without spin–orbit coupling, which lowers free atoms of Tl, Pb, Bi and Po, the cohesive energy is too high.", "The states at the Fermi level are averaged over about 0.1 eV.", "The formation energy is relative to hcp Mg, fcc Ag and rhombohedral Bi.", "Our list of phases has no other structure of this formula, so none was compared."], "structure": {"cell": {"a": 8.031, "c": 3.279}, "sites": [["Mg", "4g", 0.1654, 0.6654, 0], ["Ag", "4h", 0.3742, 0.8742, 0.5], ["Bi", "2b", 0, 0, 0.5]], "relaxed_in": "r²SCAN", "before_relaxation": {"source": "a calculated one from the Alexandria database", "space_group": "P4/mbm", "cell": {"a": 8.088, "c": 3.311}, "sites": [["Mg", "4g", 0.164, 0.664, 0], ["Ag", "4h", 0.3727, 0.8727, 0.5], ["Bi", "2b", 0, 0, 0.5]]}}, "values": {"formation_energy_eV_per_atom": -0.084, "energy_above_hull_meV_per_atom": 131, "cohesive_energy_eV_per_atom": 2.37, "band_gap_eV": 0.0, "states_at_fermi_level_per_eV_per_atom": 0.44, "unenhanced_sommerfeld_coefficient_mJ_per_K2_per_mol_of_atoms": 1.03, "density_g_per_cm3": 7.43, "volume_Å3_per_atom": 21.15, "magnetic_order": "none", "formation_energy_with_spin_orbit_eV_per_atom": -0.065, "band_gap_with_spin_orbit_eV": 0.0, "states_at_fermi_level_with_spin_orbit_per_eV_per_atom": 0.46, "dimensions_of_bonding": 3, "is_polar": false, "nearest_neighbours_Å": {"Ag–Ag": 2.86, "Mg–Ag": 2.87, "Ag–Bi": 3.17}, "neighbours": {"Mg": "6 Ag (4 at 2.87 and 2 at 2.88 Å), 2 Mg at 3.28 Å and 4 Bi at 3.42 Å", "Ag": "3 Ag (1 at 2.86 and 2 at 3.28 Å), 6 Mg (4 at 2.87 and 2 at 2.88 Å) and 2 Bi at 3.17 Å", "Bi": "4 Ag at 3.17 Å, 2 Bi at 3.28 Å and 8 Mg at 3.42 Å"}, "lowest_mixture_of_other_formulas": [{"formula": "Mg3Bi2", "space_group": "Ia-3", "share_of_atoms": 0.5, "formation_energy_eV_per_atom": -0.324, "structure_is_from": "the Materials Project"}, {"formula": "Mg3Ag13", "space_group": "P4mm", "share_of_atoms": 0.4, "formation_energy_eV_per_atom": -0.098, "structure_is_by_analogy": true}, {"formula": "MgAg3", "space_group": "Cmcm", "share_of_atoms": 0.1, "formation_energy_eV_per_atom": -0.13, "structure_is_by_analogy": true}], "energy_above_that_mixture_meV_per_atom": 131}, "notes_on_the_results": {"notes": ["No lower state came from starting with parallel spins."]}, "run_times": {"relaxation_and_ground_state": ["The learned potential PET-MAD, first guess at the structure, which DFT may not use (10 atoms): 11 s on 4 vCPUs (Intel Xeon).", "Our DFT code, r²SCAN single point, 5 runs (10 atoms): from 9 s (144 k-points, light settings) to 18 s (396 k-points) on 4 vCPUs (AMD EPYC), summing to 66 s.", "Our DFT code, r²SCAN relaxation (10 atoms, 192 k-points, 6 steps): 8 s on 16 vCPUs (AMD EPYC).", "Our DFT code, r²SCAN single point with band energies (10 atoms, 216 k-points, bands at 128 k-points): 9 s on 16 vCPUs (AMD EPYC).", "Our DFT code, r²SCAN single point with density of states (10 atoms, 108 k-points, 864-point k-mesh for the density of states): 18 s on 4 vCPUs (AMD EPYC).", "Our DFT code, r²SCAN+SOC single point with density of states (10 atoms, 108 k-points, 864-point k-mesh for the density of states): 17 s on 16 vCPUs (AMD EPYC).", "Together these used 15 vCPU-minutes."]}}